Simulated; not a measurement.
{"property": "capture of carriers at a defect's level", "host": "silicon", "formula": "Si", "space_group": "Fd-3m", "defect": "B on a site of Si next to an interstitial Cr", "symbol": "B_Si–Cr_i", "level": "(+1/0)", "series": ["Capture at the levels of B_Si–Cr_i in silicon", "Capture at the (+1/0) level of B_Si in silicon, alone and with a neighbouring defect", "Capture at the (+1/0) level of Cr_i in silicon, alone and with a neighbouring defect"], "method": "Every value is calculated by DFT, and not measured, in our plane-wave PAW DFT code. Each is under its method's name: the screened hybrid HSE06; DD-r²SCAN, which is r²SCAN with a share of 1/ε∞ = 0.089 of unscreened exact exchange; the middle-range hybrid HISS; or plain r²SCAN, whose gap is too narrow. The cell has 216 sites, on r²SCAN's lattice, with a shifted 2×2×2 k-mesh and smooth cutoffs centred on 390 eV (HSE06 and HISS) and 480 eV (DD-r²SCAN and r²SCAN). Each charge's start came from a search of many sites, shapes and spins in r²SCAN and HSE06, on an earlier build. HSE06 relaxed those starts. To find two states that a downhill path joins, one charge's structure is then given the other charge and relaxed. Each method relaxed both states at those spins, and followed each along the line through the minima, with closed shells kept unpolarised. Lower electronic states were searched for at both minima's structures, and not at the other points. The points take a looser SCF tolerance than the default, which moved a test's energy by under 0.2 meV. Where the carrier leaves its orbital on the defect, the difference of the two curves is extended as a straight line. Levels have Kumagai and Oba's correction (Phys. Rev. B 89, 195205), and count from that method's own band edges. Cross-sections follow Alkauskas, Yan and Van de Walle (Phys. Rev. B 90, 075202), on each method's anharmonic curves. All take HSE06's electron–phonon coupling with the bands within 26 meV of the edge, uncorrected for the cell's charge, and a point charge's Sommerfeld factor at HSE06's harmonic mean mass. That analysis is by our own code. There is no spin–orbit coupling, dispersion term, vibrational entropy or narrowing of the gap by vibrations.", "lab_check": {"result": "This kind missed most of the marks that were set before it was compared with measurements. Only its levels passed. The figures are HSE06's, mostly for Si, Ge and GaN, and no gate oxide or silicon nitride was checked.", "levels": "Passed in HSE06 and DD-r²SCAN, and missed in the other two. 55 of 57 were found, and missed by 0.13 eV on average (10% of the gap), and by up to 0.67. DD-r²SCAN's missed by 0.13, HISS's by 0.18 and r²SCAN's by 0.28. Differences within a host missed by 0.14 eV, which is 90% of their mean size, though those over 0.2 eV had the right sign in 93% of pairs. The only three in oxides (Ga₂O₃ and ZnO) were all about 0.4 eV too shallow (34 to 71% of their depth). HSE06's gaps of GaN and AlN are 8% too narrow, and the other hybrids' 5 to 16% too wide. Oxides' gaps may be further off.", "relaxation_energies": "Missed. 20 were too large by 0.17 eV on average (53% of the measured mean), as an offset and not a factor, and the other hybrids' were larger still. In GaN about 0.07 eV of that comes from how the measured ones are defined. Changes within a host were good to 28%, and those over 0.1 eV had the right sign in 96% of pairs. Ten phonon energies were 37% too low, largely as they leave out the ions beyond the cell.", "light": "Missed. All 16 energies were too low, by 0.45 eV on average (17%; DD-r²SCAN's missed by 12% and HISS's by 11%) and by up to 1.3 in ZnO, though changes over 0.2 eV within a host all had the right sign. Ten widths in GaN were within 11% on average, but their order was unreliable.", "cross_sections": "Missed badly. 30 of 44 got a value. The 16 that release under three times their relaxation energy were off by a median factor of 10, and by up to 10⁵. The other 14 were off by a median factor of about 6,000, and by up to 10¹⁰ or more, nearly all too low, as were all 7 at attractive centres.", "barriers": "Missed. The cross-sections' own had a value for only 11, which missed by 0.02 eV on average, or as much as their size. Of the 16 classical barriers on the curves, 8 were under 0.1 eV, and the rest were 0.12 to 2.3 eV. So a high barrier or a small cross-section here doesn't show that the real capture is slow."}, "known_error": "A random sample, of 69 levels of 25 defects, was repeated in HSE06 in a cell about twice as large, at one k-point. In gaps over 2 eV the levels moved by 0.3% of the gap on average, the relaxation energies by 1.5% of their mean and the barriers by 5% of theirs. In narrower gaps those were 1.3%, 7% and 27%, the last mostly in a few cases. Cross-sections typically moved under twofold, but at worst by over 10⁵ (in Ge). By the later, fuller set of those repeats, about one in nine distances between the minima, and one in seven Huang–Rhys factors, moved by 10% or more. Searching 26 crossings in all coordinates changed their barriers by about 20% of their mean, and lowered 5 by over 0.1 eV. In a small cell, VASP's HSE06 repeated 172 sums of the two relaxation energies to 0.3% of their mean in the wider gaps, and to 0.5% in the narrower. In one more it ended in another electronic state, and was 55% higher. A barrier that rests on an extended curve is rough. Searching 61 defects again, with three times the random moves, found a lower state at 7 of their 183 stable charges (4%).", "definitions": "Q is the mass-weighted distance along the straight line from the higher charge's minimum (x = 0) to the lower's (x = 1). A charge's relaxation energy is its energy at the other's structure above its own minimum. Its phonon energy is from the cell's curvature along Q about that minimum, and its Huang–Rhys factor counts the phonons in its relaxation. A barrier on the curves is the least classical energy at which the two states meet, with the carrier at its band's edge. Tunnelling or a crossing off the line can make a real activation energy far lower, and a repulsive centre's field adds to it. Marcus's is (released − λ)²/4λ, for the mean relaxation energy λ, where the two are within twofold. A capture is inverted if it releases more than the final charge's relaxation energy. Light's energies are vertical ones, between the level and that band's edge. They're given where they lie in the gap and both charges keep the carrier on the defect, and don't show that it glows. A width is at half height, for a Gaussian. It takes one vibration along the line for all those in the cell, and so is narrower than they would give wherever soft and stiff ones both take part. A cross-section is for direct capture by many phonons alone, into one final structure, and is the coefficient over √(3kT/m), with the density-of-states mass. It leaves out capture through excited or hydrogen-like states, other vibrations, Auger capture and light, so a real one can be far larger. The carrier is taken to be in its band, though many oxides trap holes by themselves. A host's atom between the sites, with an empty site beside it, has sometimes just swung aside by about 1 Å, with its bonds whole. A small v is a vacancy.", "notes_with_values_in_HSE06_unless_they_name_another_method": ["Some of these results are doubtful; see the notes after them."], "band_gap_eV": {"HSE06": 1.14, "DD-r²SCAN": 1.15, "HISS": 1.42, "r²SCAN": 0.77}, "level_above_valence_band_eV": {"HSE06": 0.09, "DD-r²SCAN": 0.08, "HISS": 0.23, "r²SCAN": -0.04}, "distance_between_the_minima_u½Å": {"HSE06": 0.68, "DD-r²SCAN": 0.64, "HISS": 0.69, "r²SCAN": 0.58}, "longest_move_of_an_atom_Å": {"HSE06": 0.04, "DD-r²SCAN": 0.04, "HISS": 0.04, "r²SCAN": 0.03}, "states": [{"charge": 1, "net_spin_μB": 4, "structure_in_HSE06": "One B lies on a 4-fold site of Si, with 4 Si at 2.09 to 2.19 Å and 1 Cr at 2.23 Å. One Cr lies between the sites, with 1 B at 2.23 Å and 9 Si at 2.47 to 2.82 Å. Those two atoms are 2.23 Å apart.", "relaxation_energy_eV": {"HSE06": 0.03, "DD-r²SCAN": 0.03, "HISS": 0.04, "r²SCAN": 0.02}, "phonon_energy_meV": {"HSE06": 24, "DD-r²SCAN": 24, "HISS": 26, "r²SCAN": 24}, "Huang_Rhys_factor": {"HSE06": 1.3, "DD-r²SCAN": 1.2, "HISS": 1.5, "r²SCAN": 0.92}}, {"charge": 0, "net_spin_μB": 5, "structure_in_HSE06": "One B lies on a 4-fold site of Si, with 4 Si at 2.07 to 2.16 Å and 1 Cr at 2.25 Å. One Cr lies between the sites, with 1 B at 2.25 Å and 9 Si at 2.47 to 2.79 Å. Those two atoms are 2.25 Å apart.", "relaxation_energy_eV": {"HSE06": 0.03, "DD-r²SCAN": 0.03, "HISS": 0.04, "r²SCAN": 0.02}, "phonon_energy_meV": {"HSE06": 24, "DD-r²SCAN": 24, "HISS": 25, "r²SCAN": 24}, "Huang_Rhys_factor": {"HSE06": 1.3, "DD-r²SCAN": 1.2, "HISS": 1.4, "r²SCAN": 0.97}}], "electron_capture": {"reaction": "B_Si–Cr_i(+1) + e⁻ → B_Si–Cr_i(0)", "centre": "attractive", "energy_released_eV": {"HSE06": 1.05, "DD-r²SCAN": 1.07, "HISS": 1.19, "r²SCAN": 0.81}, "barrier_rests_on_an_extended_curve_in": "r²SCAN", "barrier_on_the_curves_eV": {"HSE06": "over 2.5", "DD-r²SCAN": "over 2.5", "HISS": "over 2.5", "r²SCAN": "over 2.5"}, "Marcus's_barrier_eV": {"HSE06": "over 2.5", "DD-r²SCAN": "over 2.5", "HISS": "over 2.5", "r²SCAN": "over 2.5"}, "emitted_light_eV": {"HSE06": 1.02, "DD-r²SCAN": 1.04, "HISS": 1.16}, "its_width_at_0_K_eV": {"HSE06": 0.06, "DD-r²SCAN": 0.06, "HISS": 0.07}, "absorbed_light_that_frees_the_carrier_eV": {"HSE06": 1.08, "DD-r²SCAN": 1.1, "HISS": 1.23}, "doubts_on_the_cross_section": "In HSE06 the capture releases over three times its relaxation energy, where one vibration gives far too little, and other routes usually take over. An attractive centre often captures much faster through its hydrogen-like states.", "direct_multiphonon_cross_section_at_300_K_cm²": {"HSE06": "under 1e-24", "DD-r²SCAN": "under 1e-24", "HISS": "under 1e-24", "r²SCAN": "under 1e-24"}, "in_HSE06": {"coupling_eV_per_u½Å": 0.016, "coupling_taken_at": "B_Si–Cr_i(0)", "Sommerfeld_factor_at_300_K": 7.4}}, "hole_capture": {"reaction": "B_Si–Cr_i(0) + h⁺ → B_Si–Cr_i(+1)", "centre": "neutral", "energy_released_eV": {"HSE06": 0.09, "DD-r²SCAN": 0.08, "HISS": 0.23, "r²SCAN": -0.04}, "barrier_rests_on_an_extended_curve_in": "HSE06, DD-r²SCAN and HISS", "barrier_on_the_curves_eV": {"HSE06": 0.03, "DD-r²SCAN": 0.02, "HISS": 0.24, "r²SCAN": 0.04}, "Marcus's_barrier_eV": {"HSE06": 0.03, "DD-r²SCAN": 0.02, "HISS": 0.24, "r²SCAN": 0.04}, "emitted_light_eV": {"HSE06": 0.06, "HISS": 0.19}, "its_width_at_0_K_eV": {"HISS": 0.07}, "absorbed_light_that_frees_the_carrier_eV": {"HSE06": 0.12, "DD-r²SCAN": 0.11, "HISS": 0.26}, "direct_multiphonon_cross_section_at_300_K_cm²": {"HSE06": 5.1e-15, "DD-r²SCAN": 5.6e-15, "HISS": 8.7e-17, "r²SCAN": 7.4e-17}, "its_range_among_the_hybrids_in_decades": 1.8, "in_HSE06": {"coupling_eV_per_u½Å": 0.019, "coupling_taken_at": "B_Si–Cr_i(+1)", "Sommerfeld_factor_at_300_K": 1.0, "coefficient_at_300_K_cm³_per_s": 7.9e-08, "cross_section_cm²": {"150 K": 5.4e-15, "450 K": 4.7e-15}, "its_activation_energy_near_300_K_eV": 0.0}}, "agreement_between_methods": {"the_level_lies": {"in the gap's lower half": "HSE06, DD-r²SCAN and HISS", "outside the gap": "r²SCAN"}, "the_lower_barrier_on_the_curves_is": {"the hole's": "HSE06, DD-r²SCAN, HISS and r²SCAN"}, "the_electron's_capture_is": {"inverted": "HSE06, DD-r²SCAN, HISS and r²SCAN"}, "the_hole's_capture_is": {"inverted": "HSE06, DD-r²SCAN and HISS", "not inverted": "r²SCAN"}, "range_of_λ_among_the_hybrids_as_percent_of_its_mean": 26}, "atoms_in_HSE06": {"orbital_that_takes_the_carrier": "By Löwdin's projections at x = 0.5 and one k-point, which can make like atoms differ, it has 47% on Cr1 (mostly d), 6% on B1 (mostly p), 6% on Si7 (mostly p), 5% on Si5 (mostly p) and 5% on Si6 (mostly p), and 6% on the half of the atoms that is furthest from the defect.", "bonds_and_near_distances_that_change_most_Å_from_+1_to_0": ["Si8–Cr1 2.736 → 2.789", "Si4–B1 2.193 → 2.163", "Si10–Cr1 2.818 → 2.789", "Si9–Cr1 2.818 → 2.789", "Si7–Cr1 2.502 → 2.474", "Si1–B1 2.087 → 2.066"], "columns": "atom | place at x = 0, in Å from the defect's middle | move to x = 1, in Å | moments at x = 0 and 1, in μB", "nearest_atoms": ["Cr1 | -0.64 0.64 0.65 | -0.01 0.01 -0.03 | 3.23 3.61", "B1 | 0.64 -0.64 -0.65 | 0.00 0.00 -0.04 | 0.02 0.07", "Si1 | 1.83 -1.83 -1.87 | 0.00 0.00 0.00 | 0.02 0.02", "Si2 | -0.59 -1.96 0.55 | 0.01 0.02 0.00 | 0.06 0.08", "Si3 | 1.96 0.59 0.55 | -0.02 -0.01 0.00 | 0.06 0.08", "Si4 | -0.60 0.60 -1.96 | 0.02 -0.02 -0.01 | 0.05 0.08", "Si5 | 0.75 2.12 2.05 | -0.02 -0.02 0.01 | 0.08 0.12", "Si6 | -2.12 -0.75 2.05 | 0.02 0.02 0.01 | 0.08 0.12", "Si7 | -2.11 2.11 -0.76 | 0.00 0.00 -0.01 | 0.07 0.12", "Si8 | -0.72 0.72 3.38 | -0.01 0.01 0.03 | 0.04 0.07", "Si9 | -0.71 3.46 0.68 | -0.01 -0.02 0.00 | 0.05 0.07", "Si10 | -3.46 0.71 0.68 | 0.02 0.01 0.00 | 0.05 0.07"]}, "curves_in_HSE06": {"columns": "x | Q in u½Å | the cell's energy in eV above its own minimum, of B_Si–Cr_i(+1) | of B_Si–Cr_i(0). Brackets mark a point that the curve leaves out, as one charge's electrons are changing their state there or before it, and a dash one that wasn't obtained.", "points": ["-8.62 | -5.82 | 2.610 | 2.929", "-6.39 | -4.31 | 1.407 | 1.696", "-4.23 | -2.85 | 0.606 | 0.840", "-2.08 | -1.40 | 0.144 | 0.291", "0.00 | 0.00 | 0.000 | 0.031", "0.25 | 0.17 | 0.002 | 0.017", "0.50 | 0.34 | 0.008 | 0.008", "0.75 | 0.51 | 0.018 | 0.002", "1.00 | 0.68 | 0.032 | 0.000", "3.13 | 2.11 | (0.191) | 0.141", "5.38 | 3.64 | – | 0.607", "7.62 | 5.15 | – | 1.410", "9.90 | 6.69 | – | 2.613"]}, "host_crystal": {"primitive_cell_Å": ["0.0000 2.7221 -2.7221", "-2.7221 -2.7221 0.0000", "0.0000 2.7221 2.7221"], "supercell_matrix": [[-3, -6, -3], [-3, 0, 3], [-3, 0, -3]], "nearest_image_Å": 16.3, "means_over_directions_in_HSE06": {"optical_permittivity": 11.22, "static_permittivity": 11.2}, "masses_of_one_band_and_valley_in_HSE06": {"electron": {"density_of_states": 0.32, "harmonic_mean": 0.26}, "hole": {"density_of_states": 0.57, "harmonic_mean": 0.22}}}, "notes_on_the_results": {"notes_with_values_in_HSE06_unless_they_name_another_method": ["In r²SCAN the level lies outside the gap, so one of the two charges would give up its carrier to a band."]}, "run_times": ["HSE06 relaxation and search for lower electronic states in our DFT code, 3 runs (217 atoms): 65 to 166 s each on one H100.", "HSE06 in our DFT code: both charges' relaxations, the points of both curves, and the searches for lower electronic states (217 atoms): 750 s on one H100.", "HSE06 relaxation of the perfect supercell, and band edges in the primitive cell, in our DFT code (216 atoms): 16 s on one H200.", "HSE06 electron–phonon couplings with the band edges in our DFT code (217 atoms): 611 s on one H100.", "DD-r²SCAN in our DFT code: both charges' relaxations, the points of both curves, and the searches for lower electronic states (217 atoms): 1,258 s on one H100.", "DD-r²SCAN relaxation of the perfect supercell, and band edges in the primitive cell, in our DFT code (216 atoms): 21 s on one H100.", "HISS in our DFT code: both charges' relaxations, the points of both curves, and the searches for lower electronic states (217 atoms): 847 s on one H100.", "HISS relaxation of the perfect supercell, and band edges in the primitive cell, in our DFT code (216 atoms): 29 s on one H200.", "r²SCAN in our DFT code: both charges' relaxations, the points of both curves, and the searches for lower electronic states (217 atoms): 6,009 s on 32 vCPUs (AMD EPYC 9755).", "r²SCAN relaxation of the perfect supercell, and band edges in the primitive cell, in our DFT code (216 atoms): 62 s on 32 vCPUs (AMD EPYC)."]}